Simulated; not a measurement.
{"formula": "FeTiO3", "space_group": "P1", "property": "the band gap as a Kohn–Sham gap plus an explicit derivative discontinuity", "method": {"name": "the GLLB-SC potential, starting from the crystal as relaxed in r²SCAN+U (U = 2.5 eV on Fe and 1.4 eV on Ti)", "program": "GPAW 26.7.0", "in_general": "Kuisma and colleagues' potential (2010) models exact exchange, and jumps when an electron is added. It runs self-consistently on the ground state's structure, in any antiferromagnetic order, without spin–orbit coupling. Against measured gaps (Tran and Blaha's list, 2017), at measured cells, ours err by 0.35 eV without bias for 29 common s–p semiconductors. They average 0.8 eV too high for 19 wide-gap insulators, and 0.9 too low for four copper(I) compounds. GPAW gives the levels and the discontinuity, and our own scripts find the band edges. Any check in JDFTx uses pseudopotentials from an atomic solver of our own, since it can't read GPAW's files."}, "values": {"band_gap_in_GLLB-SC_in_eV": null, "excess_of_the_least_direct_gap_over_the_band_gap_in_GLLB-SC_in_eV": null}, "structure": {"cell": {"a": 5.078, "b": 5.108, "c": 5.515, "alpha": 116.76, "beta": 90.01, "gamma": 119.75}, "sites": [["Fe", "1a", 0, 0, 0], ["Fe", "1a", 0.2949, 0.5789, 0.8706], ["Ti", "1a", 0.501, 0.9979, 0.497], ["Ti", "1a", 0.7912, 0.5811, 0.374], ["O", "1a", 0.0818, 0.7764, 0.1919], ["O", "1a", 0.2027, 0.8017, 0.6663], ["O", "1a", 0.426, 0.5145, 0.2059], ["O", "1a", 0.585, 0.4562, 0.6677], ["O", "1a", 0.6946, 0.1242, 0.2058], ["O", "1a", 0.8633, 0.0686, 0.6753]], "relaxed_in": "r²SCAN+U (U = 2.5 eV on Fe and 1.4 eV on Ti)", "starting_structure": "a measured one from the Crystallography Open Database"}, "notes_on_the_results": {"notes": ["Band gap in GLLB-SC, by GPAW, on the structure and in the magnetic order that r²SCAN+U gave: not settled, since the electrons did not reach self-consistency."]}, "run_times": {"this_calculation": ["GPAW, GLLB-SC ground state and band-edge search, with its SCF unconverged (20 atoms, 48 k-points, spin-polarised): 34 min on 16 vCPUs (AMD EPYC)."]}}